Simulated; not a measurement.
{"formula": "Na2LiScBr6", "space_group": "R3", "property": "band gap", "method": {"name": "HSE06, without phonons or spin–orbit coupling, but for the values that name the coupling", "program": "dft"}, "notes": ["The change that spin–orbit coupling makes to the gap is from HSE06 made self-consistent with it.", "Coordinates of k are in the reciprocal axes of the conventional cell."], "structure": {"cell": {"a": 7.064, "c": 18.653}, "sites": [["Na", "3a", 0, 0, 0], ["Na", "3a", 0, 0, 0.4932], ["Li", "3a", 0, 0, 0.2023], ["Sc", "3a", 0, 0, 0.6931], ["Br", "9b", 0.0035, 0.3821, 0.4387], ["Br", "9b", 0.0491, 0.7008, 0.2736]], "relaxed_in": "r²SCAN+rVV10", "starting_structure": "a calculated one from the Alexandria database"}, "values": {"band_gap_eV": 4.57, "gap_type": "indirect", "valence_top_at": "Γ", "conduction_bottom_at": "zone-boundary point k = (0.5, 0, 0.5)", "least_direct_gap_eV": 4.63, "least_direct_gap_at": "Γ", "band_gap_with_spin_orbit_eV": 4.43, "least_direct_gap_with_spin_orbit_eV": 4.49}, "ground_state": {"method": "r²SCAN+rVV10", "program": "dft", "energy_above_hull_meV_per_atom": 23, "band_gap_eV": 3.59, "magnetic_order": "none"}, "notes_on_the_results": {"on_the_method": {"known_error": "In our tests on ten ionic halides to which it gave 4 to 6 eV, HSE06 was 1.1 to 2.6 eV narrower than the measured band gap."}}, "run_times": {"this_property": ["HSE06 single point with band energies (10 atoms, 25 k-points, bands at 3 k-points): 19 s on 16 vCPUs (Intel Xeon).", "r²SCAN+SOC single point with band energies (10 atoms, 3×3×3 k-mesh, with a search for the band edges over many further k-points): 9 s on 16 vCPUs (Intel Xeon).", "HSE06+SOC single point with band energies (10 atoms, 25 k-points, bands at 1 k-point): 81 s on 16 vCPUs (Intel Xeon).", "r²SCAN single point, 2 runs (10 atoms): 12 s (50 k-points) and 25 s (162 k-points) on 4 vCPUs (Intel Xeon).", "r²SCAN single point with band energies, 2 runs (10 atoms, 50 k-points): 16 s (bands at 10 k-points) and 29 s (bands at 41 k-points) on 4 vCPUs (Intel Xeon).", "Together these used 35 vCPU-minutes."]}}